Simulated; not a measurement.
{"material": "amorphous SiO₂/largely crystalline HfO₂ with an oxide layer of 75% Li and 25% Mo", "family": "dipole layers between amorphous silica and largely crystalline hafnia", "design": {"dopant": "Mo", "codopant": "Li", "share": 75}, "added_cations_1e14_per_cm2": {"Li": 5.44, "Mo": 1.81}, "method": "Learned potentials made this structure. NEP89 quenched the two films, and PET-MAD relaxed them, and then, with every mass set to 25 u, melted the middle of the stack at 5000 K, held it at 3200 K for 4.5 ps, cooled it to 1400 K in 9 ps and then to 100 K, and relaxed it. r²SCAN at 500 eV (PAW, Γ point, dipole correction) then relaxed it for up to 12 steps, towards 0.12 eV/Å. Atoms tagged 0 stayed where the potentials put them, and those tagged 2 moved as one body. The undoped stacks' and crystalline oxides' values were calculated beforehand in the DFT code, with the same PAW files. A threshold shift is the vacuum step of a blank, which is the same stack with a layer of HfO₂, less this stack's.", "check_against_measurements": "This method missed its check: for six elements, differences between mean shifts were 0.32 V off, where 0.25 was allowed and predicting no change gives 0.44. That supports a large change's direction, and not its size. The other quantities are unchecked. No measured shift was compared for Li. No measured shift was compared for Mo.", "limits": "There is no silicon channel, gate metal or fixed charge, and the layer was put at the interface by hand. The potentials have no explicit long-range electrostatics. PET-MAD's energies favour large dipoles more than r²SCAN's do, so it probably exaggerates differences between layers. The slab's free faces can set its gap. The melt's height is fixed by an assumed volume for each oxide, which the added thickness mostly repeats.", "note": "This is one small glass. Its step scatters from glass to glass by 0.6 to 1.2 V, depending on the layer, so only the mean of many is a prediction. A state's shares are as the DFT code divides it among the atoms, and another division would give other shares.", "zero_of_the_shifts": "The blank only adds HfO₂ to HfO₂, which should shift nothing, yet its vacuum step lies 0.26 ± 0.05 V from that of the stack with no layer, for an unknown cause. So the zero of these shifts is unsure by about that much, and those from the blank were mostly more negative than the measured ones.", "threshold_shift_of_all_cells_V": {"mean": -0.818, "standard_error": 0.082, "cells": 128, "mean_from_the_stack_with_no_layer": -0.553}, "r2SCAN": {"vacuum_step_hafnia_less_silica_eV": 1.462, "slab_gap_eV": 1.186, "highest_filled_state_shares": {"Si": 0.0, "O": 0.96, "Hf": 0.04, "Li": 0.0, "Mo": 0.0}, "lowest_empty_state_shares": {"Si": 0.01, "O": 0.35, "Hf": 0.03, "Li": 0.01, "Mo": 0.59}, "threshold_shift_V": -2.866, "largest_force_left_eV_per_angstrom": 0.105, "dopants": {"Li": {"effective_coordination_number": 3.02, "oxygen_bond_angstrom": 1.96, "share_of_its_oxygens_on_Si": 0.67, "share_of_its_oxygens_on_Hf": 0.39}, "Mo": {"effective_coordination_number": 4.39, "oxygen_bond_angstrom": 1.835, "share_of_its_oxygens_on_Si": 0.2, "share_of_its_oxygens_on_Hf": 0.7}}, "Si_O_Si_bridges": 42, "oxygens_on_one_Si": 12, "O_O_bonds": 0}, "structure_from_the_learned_potentials": {"cell_angstrom": [10.5, 10.5, 28.0], "elements": "Si O Si O O Si Si O Si O O O O Si O Si O O O O Si O Si O O Si Si Si O O O O Si O O Si O O O Si O O O Si O Si O O O O O O O Si Si O O O O O O O Si Si Si O Si O O Si O O O Hf O O O Hf Hf O Hf O O O O O O O O O O Hf O O O Hf O O O Hf O O O O O Hf O O O Hf O Hf O Hf Hf O Hf O O O O O Hf Hf O Hf Hf O O O Hf O Hf Hf O O Hf O O O Hf O Hf Hf O O O Li Li O O O O Li O O Li Li Li Mo Mo", "tags": "00001100011011111111101000011110101011010100110101001100111000000000110012211121221212212221111111212211222122122122121112221111221221122122211111111111111111111", "positions_angstrom": [[4.75, 7.036, 8.496], [2.42, 5.132, 5.75], [0.911, 1.338, 6.015], [9.968, 1.146, 5.246], [8.12, 0.012, 11.752], [7.266, 5.568, 9.192], [4.015, 5.354, 6.128], [6.361, 6.863, 8.706], [9.177, 10.267, 5.679], [10.49, 8.357, 9.923], [5.433, 1.439, 11.812], [8.077, 5.046, 7.848], [10.387, 4.052, 9.699], [4.278, 0.808, 10.943], [6.332, 4.457, 9.853], [0.474, 8.371, 11.523], [2.41, 4.145, 10.358], [9.748, 4.819, 12.122], [4.536, 1.019, 9.32], [2.29, 8.71, 9.083], [1.331, 4.614, 9.219], [4.184, 5.686, 7.736], [3.131, 8.426, 10.456], [8.884, 2.545, 7.961], [4.571, 6.675, 5.34], [6.017, 2.934, 6.103], [1.333, 4.062, 6.344], [8.291, 1.04, 10.623], [2.026, 7.828, 11.501], [7.591, 6.164, 12.697], [3.874, 9.719, 11.08], [9.097, 10.41, 7.319], [9.867, 3.522, 11.148], [2.568, 8.235, 5.359], [2.822, 1.596, 11.174], [8.727, 3.839, 6.987], [0.611, 9.82, 12.334], [7.146, 1.148, 9.47], [7.56, 3.459, 5.898], [1.606, 3.815, 16.119], [10.188, 4.301, 6.35], [8.51, 2.656, 11.102], [1.618, 2.688, 5.509], [0.97, 7.788, 8.712], [1.228, 6.201, 8.94], [0.907, 10.036, 14.035], [4.386, 8.223, 7.436], [4.416, 9.125, 15.61], [6.209, 0.022, 7.354], [9.743, 0.828, 9.782], [0.701, 8.116, 7.177], [10.209, 9.089, 5.158], [9.913, 7.362, 12.202], [2.243, 3.047, 11.574], [6.171, 10.5, 5.724], [0.667, 1.459, 7.614], [8.434, 6.141, 10.209], [4.228, 5.91, 12.318], [4.16, 7.274, 9.969], [5.818, 1.536, 5.263], [7.659, 10.104, 5.149], [1.819, 3.884, 7.865], [4.148, 8.184, 5.813], [5.887, 1.155, 8.464], [1.2, 8.951, 5.873], [4.926, 4.071, 5.71], [9.696, 1.158, 8.205], [5.078, 9.391, 5.223], [10.242, 0.462, 14.636], [8.868, 6.203, 11.756], [1.77, 10.483, 5.884], [5.759, 2.565, 7.673], [1.507, 5.298, 16.9], [4.176, 2.391, 22.427], [0.176, 9.395, 20.839], [2.749, 3.706, 12.933], [0.39, 3.552, 15.055], [0.566, 9.382, 18.449], [6.842, 7.641, 21.324], [1.018, 4.155, 19.216], [4.179, 5.89, 22.426], [3.033, 0.642, 22.849], [7.486, 1.309, 16.411], [5.475, 7.64, 22.796], [9.288, 3.219, 17.508], [0.178, 5.893, 20.838], [5.427, 9.394, 20.84], [5.654, 3.336, 16.909], [0.223, 4.141, 22.793], [7.952, 2.391, 21.035], [7.955, 5.892, 21.033], [6.86, 5.687, 14.434], [6.56, 9.013, 17.544], [7.942, 2.086, 14.112], [3.646, 6.948, 17.077], [5.618, 7.652, 16.58], [1.321, 0.625, 19.202], [3.199, 3.975, 15.636], [8.283, 4.142, 22.846], [0.378, 5.974, 18.622], [5.424, 2.393, 20.84], [3.034, 7.642, 22.848], [9.139, 9.023, 18.453], [1.368, 7.65, 19.232], [0.173, 2.39, 20.836], [9.428, 2.39, 22.423], [3.032, 4.142, 22.851], [1.572, 2.524, 17.083], [5.474, 4.14, 22.796], [9.431, 9.39, 22.427], [9.847, 0.752, 17.429], [9.427, 5.89, 22.424], [0.226, 0.642, 22.796], [5.282, 2.403, 18.749], [1.591, 4.142, 21.323], [2.704, 9.392, 21.036], [7.852, 10.457, 17.887], [5.427, 5.891, 20.839], [5.999, 5.87, 17.499], [8.941, 5.951, 18.19], [2.347, 6.1, 14.335], [8.285, 0.643, 22.851], [4.178, 9.392, 22.425], [6.841, 0.642, 21.325], [5.498, 4.035, 13.91], [1.908, 7.517, 16.03], [7.699, 4.535, 17.634], [7.704, 4.282, 15.557], [2.702, 2.392, 21.038], [2.705, 5.89, 21.036], [4.168, 4.94, 17.237], [5.474, 0.643, 22.798], [1.591, 0.641, 21.321], [9.378, 1.97, 15.618], [0.263, 7.557, 17.038], [7.953, 9.392, 21.042], [1.593, 7.642, 21.322], [3.89, 3.838, 18.777], [8.284, 7.639, 22.85], [0.225, 7.643, 22.794], [6.84, 4.142, 21.322], [6.78, 3.765, 19.191], [6.297, 2.516, 15.12], [0.325, 2.314, 18.619], [6.724, 0.894, 19.179], [4.942, 6.227, 14.933], [2.131, 9.492, 16.85], [6.884, 0.626, 12.872], [0.752, 0.768, 11.115], [1.104, 8.514, 14.485], [4.781, 1.169, 14.967], [0.636, 2.665, 11.742], [7.316, 7.244, 15.539], [8.81, 7.597, 17.117], [4.082, 0.915, 17.456], [2.31, 0.333, 14.472], [6.412, 3.192, 11.288], [4.847, 4.01, 8.869], [0.602, 4.78, 13.66], [3.778, 5.151, 13.745], [3.568, 0.14, 15.931]]}, "structure_after_r2SCAN": {"cell_angstrom": [10.5, 10.5, 28.0], "elements": "Si O Si O O Si Si O Si O O O O Si O Si O O O O Si O Si O O Si Si Si O O O O Si O O Si O O O Si O O O Si O Si O O O O O O O Si Si O O O O O O O Si Si Si O Si O O Si O O O Hf O O O Hf Hf O Hf O O O O O O O O O O Hf O O O Hf O O O Hf O O O O O Hf O O O Hf O Hf O Hf Hf O Hf O O O O O Hf Hf O Hf Hf O O O Hf O Hf Hf O O Hf O O O Hf O Hf Hf O O O Li Li O O O O Li O O Li Li Li Mo Mo", "tags": "00001100011011111111101000011110101011010100110101001100111000000000110012211121221212212221111111212211222122122122121112221111221221122122211111111111111111111", "positions_angstrom": [[4.75, 7.036, 8.496], [2.42, 5.132, 5.75], [0.911, 1.338, 6.015], [9.968, 1.146, 5.246], [8.057, -0.039, 11.71], [7.226, 5.537, 9.186], [4.015, 5.354, 6.128], [6.361, 6.863, 8.706], [9.177, 10.267, 5.679], [10.432, 8.316, 9.875], [5.356, 1.433, 11.783], [8.077, 5.046, 7.848], [10.335, 4.081, 9.653], [4.222, 0.778, 10.909], [6.272, 4.43, 9.823], [0.342, 8.323, 11.495], [2.347, 4.071, 10.351], [9.679, 4.746, 12.088], [4.518, 0.995, 9.288], [2.263, 8.731, 9.083], [1.306, 4.609, 9.219], [4.184, 5.686, 7.736], [3.076, 8.409, 10.468], [8.884, 2.545, 7.961], [4.571, 6.675, 5.34], [6.017, 2.934, 6.103], [1.333, 4.062, 6.344], [8.257, 1.006, 10.61], [1.925, 7.857, 11.484], [7.494, 5.987, 12.748], [3.857, 9.686, 11.066], [9.097, 10.41, 7.319], [9.797, 3.486, 11.076], [2.568, 8.235, 5.359], [2.745, 1.521, 11.108], [8.727, 3.839, 6.987], [0.364, 9.771, 12.281], [7.14, 1.125, 9.443], [7.56, 3.459, 5.898], [1.043, 3.662, 16.077], [10.188, 4.301, 6.35], [8.439, 2.629, 11.047], [1.618, 2.688, 5.509], [0.97, 7.788, 8.712], [1.26, 6.198, 8.929], [0.408, 9.958, 14.009], [4.386, 8.223, 7.436], [3.809, 8.942, 15.499], [6.209, 0.022, 7.354], [9.715, 0.8, 9.769], [0.701, 8.116, 7.177], [10.209, 9.089, 5.158], [9.79, 7.296, 12.151], [2.127, 2.948, 11.539], [6.171, 10.5, 5.724], [0.667, 1.459, 7.614], [8.351, 6.086, 10.238], [3.664, 5.783, 12.184], [4.117, 7.273, 9.951], [5.818, 1.536, 5.263], [7.659, 10.104, 5.149], [1.819, 3.884, 7.865], [4.148, 8.184, 5.813], [5.887, 1.155, 8.464], [1.2, 8.951, 5.873], [4.926, 4.071, 5.71], [9.696, 1.158, 8.205], [5.078, 9.391, 5.223], [9.677, 0.351, 14.51], [8.755, 6.111, 11.792], [1.77, 10.483, 5.884], [5.759, 2.565, 7.673], [0.892, 5.13, 16.855], [3.49, 2.177, 22.37], [-0.51, 9.18, 20.782], [2.47, 3.542, 12.959], [-0.15, 3.426, 14.983], [-0.093, 9.179, 18.417], [6.156, 7.427, 21.267], [0.384, 3.95, 19.154], [3.493, 5.675, 22.369], [2.347, 0.427, 22.792], [6.913, 1.168, 16.294], [4.789, 7.425, 22.74], [8.684, 3.035, 17.457], [-0.508, 5.679, 20.782], [4.741, 9.179, 20.783], [5.051, 3.155, 16.842], [-0.462, 3.926, 22.736], [7.266, 2.177, 20.978], [7.269, 5.677, 20.976], [6.459, 5.543, 14.373], [5.91, 8.93, 17.373], [7.412, 2.016, 14.036], [3.085, 6.759, 16.928], [5.046, 7.488, 16.467], [0.662, 0.42, 19.14], [2.632, 3.879, 15.585], [7.597, 3.927, 22.79], [-0.248, 5.769, 18.575], [4.738, 2.178, 20.783], [2.349, 7.428, 22.791], [8.48, 8.852, 18.361], [0.725, 7.445, 19.165], [-0.513, 2.176, 20.779], [8.742, 2.176, 22.366], [2.346, 3.928, 22.794], [0.965, 2.352, 17.01], [4.788, 3.926, 22.739], [8.745, 9.176, 22.37], [9.246, 0.578, 17.323], [8.742, 5.676, 22.367], [-0.46, 0.428, 22.739], [4.649, 2.2, 18.717], [0.905, 3.927, 21.266], [2.019, 9.178, 20.98], [7.232, 10.309, 17.79], [4.741, 5.676, 20.782], [5.421, 5.705, 17.402], [8.327, 5.774, 18.134], [1.827, 5.996, 14.241], [7.599, 0.429, 22.794], [3.492, 9.177, 22.368], [6.155, 0.427, 21.268], [5.042, 3.983, 13.861], [1.326, 7.394, 15.994], [7.098, 4.349, 17.61], [7.154, 4.138, 15.539], [2.016, 2.178, 20.981], [2.019, 5.676, 20.98], [3.603, 4.752, 17.215], [4.789, 0.429, 22.741], [0.905, 0.426, 21.264], [8.825, 1.842, 15.57], [-0.342, 7.398, 16.956], [7.267, 9.177, 20.986], [0.907, 7.427, 21.265], [3.267, 3.65, 18.723], [7.598, 7.424, 22.793], [-0.46, 7.428, 22.738], [6.155, 3.927, 21.265], [6.136, 3.575, 19.133], [5.713, 2.369, 15.048], [-0.282, 2.121, 18.568], [6.101, 0.71, 19.093], [4.5, 6.226, 14.724], [1.576, 9.328, 16.816], [6.85, 0.604, 12.864], [0.704, 0.68, 11.09], [0.563, 8.424, 14.442], [4.217, 1.01, 14.941], [0.525, 2.549, 11.595], [6.815, 7.077, 15.512], [8.216, 7.41, 17.044], [3.517, 0.736, 17.439], [1.762, 0.271, 14.478], [6.338, 3.164, 11.354], [4.761, 3.975, 8.919], [0.295, 4.682, 13.696], [3.327, 5.135, 13.699], [3.011, -0.029, 15.911]]}, "run_times": ["melt and quench of 2 cells with the learned potential PET-MAD, 64 runs (161 atoms): 2,026 to 5,312 s each on 4 vCPUs (AMD EPYC, Intel Xeon).", "r²SCAN relaxation, 128 runs (161 atoms): 101 to 1,311 s each on 16 vCPUs (AMD EPYC, Intel Xeon).", "HSE06 single point, 4 runs (161 atoms): 416 to 1,036 s each on 16 vCPUs (AMD EPYC, Intel Xeon)."]}